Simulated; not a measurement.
{"formula": "MgTi3Zn4", "space_group": "Pmmm", "property": "surface energy and work function", "of": {"face": "(0 1 1)", "terminations": ["TiZn, with TiZn at 0.98 Å and TiZn at 1.95 Å beneath it as cut", "MgZn, with TiZn at 0.98 Å beneath it as cut"]}, "method": {"name": "r²SCAN on a slab", "program": "dft", "known_error": "In our r²SCAN tests on four faces of Fe and Ni, work functions were 0.25 to 1.0 eV too low, and Fe's mean surface energy matched measurement; other magnets' are untested."}, "notes": ["The slab was started in the crystal's magnetic order, and no other was tried at the face.", "The surface stress is rough: in our test on one face of a metal, it went from 0.8 to 1.9 N/m with the mesh and the thickness.", "The moments are sizes, for each element's outermost atoms, however deep those lie. Each is within a sphere whose radius is about 0.4 of its atom's shortest bond, so a change in that bond at the face changes the value by that alone.", "The cut breaks 25.0 Ti–Zn (2.71 to 2.73 Å), 12.5 Mg–Zn (2.73 to 2.76 Å), 12.5 Zn–Zn (3.07 to 3.12 Å), 6.2 Mg–Ti (3.12 Å) and 6.2 Ti–Ti (3.08 Å) bonds per nm², for the two new faces together.", "The slab's two sides differ, so its energy and stress are their means, and any pair of numbers is in the order of the terminations.", "The slab is bare and stoichiometric. A learned potential (PET-OMat) chose its cut and starting positions, from which r²SCAN relaxed it, with its middle held. A reconstruction may have been missed, and no other thickness was tried.", "The remaining notes are on the crystal's structure and ground state.", "r²SCAN can give a metal moments that are too large, or that the real one lacks, and can choose the wrong order."], "values": {"mean_surface_energy_J_per_m2": 1.72, "work_function_eV": [3.92, 3.86], "mean_tensile_surface_stress_averaged_over_directions_N_per_m": 2.0, "outer_atoms_move_out_from_slab_middle_A": [{"Ti": -0.09, "Zn": 0.03}, {"Mg": 0.01, "Zn": 0.0}], "moment_within_spheres_of_topmost_atoms_μB": [{"Ti": 1.45}, {"Ti": 1.13}], "their_moment_within_spheres_in_the_crystal_μB": [{"Ti": 0.61}, {"Ti": 0.61}]}, "structure": {"cell": {"a": 3.266, "b": 4.37, "c": 8.774}, "sites": [["Mg", "1a", 0, 0, 0], ["Ti", "1c", 0, 0, 0.5], ["Ti", "2r", 0, 0.5, 0.2533], ["Zn", "1f", 0.5, 0.5, 0], ["Zn", "1h", 0.5, 0.5, 0.5], ["Zn", "2s", 0.5, 0, 0.2537]], "relaxed_in": "r²SCAN", "starting_structure": "a calculated one from the Alexandria database", "slab": {"atoms": 48, "thickness_A": 11.7, "surface_cell": {"a": 3.27, "b": 19.6, "gamma": 90.0}}}, "ground_state": {"method": "r²SCAN", "program": "dft", "energy_above_hull_meV_per_atom": 53, "magnetic_order": "antiferromagnetic"}, "notes_on_the_results": {"notes": ["Another cut of this face gives 1.73 J/m², as the mean of its two sides."]}, "run_times": {"this_property": ["The learned potential PET-OMat, first guess at the structure, which DFT may not use (16 atoms): 10 s on 4 vCPUs (Intel Xeon).", "The learned potential PET-OMat, screening and relaxations of candidate slabs, 3 runs (at most 96 atoms): from 43 s (1 face) to 3.5 min (12 faces) on 16 vCPUs (AMD EPYC), summing to 5.2 min.", "r²SCAN relaxation in a fixed cell, 4 runs (spin-polarised, cell with vacuum): from 77 s (32 atoms, 60 k-points, 5 steps) to 13 min (48 atoms, 24 k-points, 6 steps) on 16 vCPUs, summing to 26 min.", "r²SCAN single point, 7 runs (spin-polarised): from 43 s (16 atoms, 952 k-points) to 6.3 min (48 atoms, 51 k-points, cell with vacuum) on 16 vCPUs, summing to 15 min.", "Together these used 12 vCPU-hours.", "These runs were for 4 cuts of its faces together."]}}